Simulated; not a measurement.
{"formula": "Ca3CeV4O12", "space_group": "Pm", "property": "magnetic ground state among collinear orders", "method": {"name": "r²SCAN+U (U = 1 eV on Ce and 1 eV on V)", "program": "dft", "known_error": "On oxides and halides with a U in our tests, it told rightly whether a magnet has a net moment or is an antiferromagnet in 158 of 184, missed measured ordered moments by 0.3 μB on average, and gave an order to 10 of 11 that really have none."}, "notes": ["The moments are spins alone, and a site's is that within a sphere whose radius is about 0.4 of its atom's shortest bond.", "A label such as V1 counts that element's sites, in the structure's order.", "The polarisation is averaged over about 0.1 eV.", "Moments that are too large can reverse the polarisation's sign, as they do in iron.", "The electrons with a U may settle in several states, and this is the lowest that a search found in this cell. The moment on Ce is the spin alone, without the orbital moment, which opposes the spin and is usually larger."], "caution": "Some of these results are doubtful; see the notes after them.", "structure": {"cell": {"a": 5.319, "b": 7.703, "c": 5.395, "beta": 90.1}, "sites": [["Ca", "1a", 0, 0, 0], ["Ca", "1a", 0.491, 0, 0.504], ["Ca", "1b", 0.5026, 0.5, 0.5823], ["Ce", "1b", 0.99, 0.5, 0.0798], ["V", "2c", 0.4946, 0.2449, 0.0426], ["V", "2c", 0.9973, 0.2456, 0.5425], ["O", "1a", 0.5682, 0, 0.0623], ["O", "1a", 0.9222, 0, 0.5547], ["O", "1b", 0.069, 0.5, 0.5306], ["O", "1b", 0.4281, 0.5, 0.0239], ["O", "2c", 0.2112, 0.2161, 0.2452], ["O", "2c", 0.275, 0.213, 0.7491], ["O", "2c", 0.7156, 0.2897, 0.3343], ["O", "2c", 0.7775, 0.2832, 0.8354]], "relaxed_in": "r²SCAN+U (U = 1 eV on Ce and 1 eV on V)", "starting_structure": "a guess, made by putting other elements into another crystal's structure, and relaxing or resizing it with learned potentials"}, "values": {"magnetic_order": "ferrimagnetic", "kind_of_order_is_decided_in_this_method": false, "net_moment_μB_per_formula_unit": 0.9, "magnetisation_T": 0.047, "site_moments_μB": {"Ce": 0.81, "V1": [0.98, -0.98], "V2": [0.98, -0.93], "O5": [0.04, -0.04], "O6": [0.05, -0.05], "O7": [0.03, -0.03], "O8": [0.03, -0.03]}, "spin_polarisation_at_fermi_level_percent": 41, "list_of_orders": [{"order": "parallel spins", "energy_meV_per_magnetic_atom": 0}, {"order": "spins opposed in none of the V1–V1 pairs at 3.73 Å, none of the V2–V2 pairs at 3.73 Å, none of the V1–V2 pairs at 3.79 Å, none at 3.81 Å, all at 3.83 Å and none of the V2–V2 pairs at 3.87 Å", "energy_meV_per_magnetic_atom": 5.7}, {"order": "spins opposed in all of the V1–V1 pairs at 3.73 Å, all of the V2–V2 pairs at 3.73 Å, none of the V1–V2 pairs at 3.79 Å, none at 3.81 Å, none at 3.83 Å and none of the V2–V2 pairs at 3.87 Å", "energy_meV_per_magnetic_atom": 7.0}, {"order": "the ground state's order (spins opposed in all of the V1–V1 pairs at 3.73 Å, all of the V2–V2 pairs at 3.73 Å, none of the V1–V2 pairs at 3.79 Å, none at 3.81 Å, none at 3.83 Å and all of the V2–V2 pairs at 3.87 Å)", "energy_meV_per_magnetic_atom": 12.6}, {"order": "spins opposed in all of the V1–V1 pairs at 3.73 Å, all of the V2–V2 pairs at 3.73 Å, all of the V1–V2 pairs at 3.79 Å, all at 3.81 Å, all at 3.83 Å and all of the V2–V2 pairs at 3.87 Å", "energy_meV_per_magnetic_atom": 43}]}, "ground_state": {"method": "r²SCAN+U", "program": "dft", "energy_above_hull_meV_per_atom": 0}, "notes_on_the_results": {"notes": ["By their coarse meshes of k-points, the list's energies can be several meV off.", "The magnetic order is undecided, since most of the net moment is that of Ce spins, alone or in chains or layers, on which the other spins' couplings largely cancel, and no order was obtained that differs only in that these alternate. The values are for the one that ends lowest. V spins are opposed in all of the V1–V1 pairs at 3.77 Å and in all of the V2–V2 pairs at 3.78 Å. The pairs of V spins that O bridges at over 140° are V–O–V at 3.79 Å (154 to 158°), 1/5 opposed; and V–O–V at 3.92 Å (158 to 159°), all opposed.", "This is the lowest state found from 35 collinear starts. The list's distances and energies, per Ce or V atom, are from rougher runs with fewer k-points, on the structure relaxed from parallel spins. With the two compared states relaxed and with the full k-points, this state lies 6.2 meV per Ce or V atom below parallel spins. The list leaves out further states, from +7.7 up.", "This order ends lower than in the list, after a relaxation that strains the crystal by up to 1.3% and shifts atoms by up to 0.09 Å.", "It isn't a half-metal: the majority spin has a gap of 0.07 eV, but the Fermi level lies 0.10 eV above it.", "The crystal comes out as a metal with its U, which suits insulators: a U favours moments, and an order of charges or orbitals that would open a gap can be missed."]}}